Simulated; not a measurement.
{"material": "amorphous Si₀.₉Hf₀.₁O₂ on GaP", "family": "amorphous insulators on silicon, germanium and other cubic channels", "design": {"channel": "GaP", "host": "Si", "guest": "Hf", "share": 0.1, "nitrogen": 0}, "what": "one periodic stack of amorphous Si₀.₉Hf₀.₁O₂ and GaP(001), with two interfaces", "formula": "Ga48Hf4O100P40Si40", "method": "A stack is periodic, with two abrupt interfaces on GaP(001), and has no native oxide, interlayer, hydrogen or fixed charge. Both of the channel's faces end in Ga. The insulator has just enough extra anions to take the electrons of the faces' cut bonds. The insulator was melted and quenched between the faces by the learned potential PET-MAD, with every mass set to 25 u, under restraints that keep the channel whole, its back bonds free of anions, the anions apart and the film unpolarised. Then r²SCAN relaxed it for up to about eight steps at one k-point, with the channel's inner planes held, and lined up the two sides by the potentials at their atoms. The insulator's edges are medians over 6 cells of the glass alone, which PET-MAD quenched and r²SCAN relaxed. They are from PBE0 with 1/ε∞ of exact exchange, in one snapshot of PET-MAD's zero-point and 300 K vibrations. The channel's edges are HSE06's at r²SCAN's lattice, with the valence edge raised as spin–orbit coupling raises r²SCAN's. The code is our DFT code, but for the channel's lattice and spin–orbit shift and the glass's ε∞, which are VASP's.", "check_against_measurements": {"summary": "This method failed its check, against internal photoemission from one group on 12 channels and photoemission from seven groups on silicon. Between channels, a change in the insulator's conduction edge over the channel's valence edge was 0.68 eV off (root mean square), where 0.5 was allowed and predicting no change gives 0.70. A change of insulator was 0.69 eV off for electrons, against 0.64, and 0.87 for holes, against 0.92. Without silica, both were about twice as far off as predicting no change. Against internal photoemission, the conduction edges of insulators other than silica lay 0.5 eV too low on silicon, on average, and 0.5 eV too high on germanium. Barriers for holes were 0.7 eV too high on average, and Al₂O₃'s and HfO₂'s on silicon 0.9 to 2.3 eV too high. Nine of the alloy channels weren't compared, SiGe among them. The channel's gap, which the barrier for electrons subtracts, is unchecked, as are the density, the permittivity and the bonds.", "properties": {}}, "caveats": ["The potential feels no long-range field, and it sets where the ions near the interface end up, and so the interface's dipole. Melting eight pairs again in r²SCAN moved their mean barriers by up to 0.7 eV, and the standard errors leave that out.", "A stack has a gap if r²SCAN gives it over 0.3 eV at its one k-point. The others are averaged in, and the mean is unsound if they are the majority.", "By our own rule, a cell is partly crystallised if its cations' strongest Bragg peak is over half a perfect crystal's. Glassy ones have 0.15 to 0.4 of it, and some lie between.", "The hybrid's gaps of these glasses can miss those of real films by about 2 eV either way. Silica's is 9.9 eV against a measured 8.9 (Afanas'ev and Stesmans, 2000)."], "this_stack": {"electron_barrier_ev": 3.877, "hole_barrier_ev": 3.018, "r2scan_gap_at_one_k_point_ev": 2.317}, "mean_of_all_stacks": {"electron_barrier_ev": 2.762, "hole_barrier_ev": 4.133, "percent_with_a_gap": 100.0}, "partly_crystallised": false, "strongest_bragg_peak_of_the_cations": 0.169, "mean_atom_of_the_channel_faces": {"bonds_to_insulator_anions": 1.938, "bonds_to_insulator_cations": 0.125, "bonds_along_the_face": 0.0, "share_with_under_four_bonds": 0.125}, "largest_force_left_ev_angstrom": 0.027, "quench_ps": 13.8, "structure_from_learned_potential": {"lattice_angstrom": [[10.9, 0.0, 0.0], [0.0, 10.9, 0.0], [0.0, 0.0, 32.213]], "sites_fractional": [["Ga", 0.0077, 0.9845, 0.4124], ["Ga", 0.2546, 0.2245, 0.4206], ["Ga", 0.9941, 0.4803, 0.4208], ["Ga", 0.2637, 0.7641, 0.419], ["Ga", 0.4936, 0.9983, 0.4161], ["Ga", 0.77, 0.2651, 0.4334], ["Ga", 0.5328, 0.5158, 0.4271], ["Ga", 0.7858, 0.7544, 0.4247], ["P", 0.1292, 0.3646, 0.3815], ["P", 0.3829, 0.1276, 0.373], ["P", 0.1388, 0.8723, 0.3733], ["P", 0.385, 0.6216, 0.3843], ["P", 0.6366, 0.3727, 0.3849], ["P", 0.8771, 0.1311, 0.3852], ["P", 0.6391, 0.8732, 0.3853], ["P", 0.8833, 0.6193, 0.379], ["Ga", 0.9994, 0.2511, 0.3385], ["Ga", 0.2565, 0.0052, 0.3342], ["Ga", 0.0011, 0.7477, 0.3366], ["Ga", 0.2528, 0.499, 0.3404], ["Ga", 0.5098, 0.259, 0.3378], ["Ga", 0.7528, 0.0032, 0.3401], ["Ga", 0.5038, 0.7506, 0.3401], ["Ga", 0.7499, 0.4984, 0.3388], ["P", 0.125, 0.125, 0.2961], ["P", 0.375, 0.375, 0.2961], ["P", 0.125, 0.625, 0.2961], ["P", 0.375, 0.875, 0.2961], ["P", 0.625, 0.125, 0.2961], ["P", 0.875, 0.375, 0.2961], ["P", 0.625, 0.625, 0.2961], ["P", 0.875, 0.875, 0.2961], ["Ga", 0.0, 0.0, 0.2538], ["Ga", 0.25, 0.25, 0.2538], ["Ga", 0.0, 0.5, 0.2538], ["Ga", 0.25, 0.75, 0.2538], ["Ga", 0.5, 0.0, 0.2538], ["Ga", 0.75, 0.25, 0.2538], ["Ga", 0.5, 0.5, 0.2538], ["Ga", 0.75, 0.75, 0.2538], ["P", 0.125, 0.375, 0.2115], ["P", 0.375, 0.125, 0.2115], ["P", 0.125, 0.875, 0.2115], ["P", 0.375, 0.625, 0.2115], ["P", 0.625, 0.375, 0.2115], ["P", 0.875, 0.125, 0.2115], ["P", 0.625, 0.875, 0.2115], ["P", 0.875, 0.625, 0.2115], ["Ga", 0.0, 0.25, 0.1692], ["Ga", 0.25, 0.0, 0.1692], ["Ga", 0.0, 0.75, 0.1692], ["Ga", 0.25, 0.5, 0.1692], ["Ga", 0.5, 0.25, 0.1692], ["Ga", 0.75, 0.0, 0.1692], ["Ga", 0.5, 0.75, 0.1692], ["Ga", 0.75, 0.5, 0.1692], ["P", 0.125, 0.125, 0.1269], ["P", 0.375, 0.375, 0.1269], ["P", 0.125, 0.625, 0.1269], ["P", 0.375, 0.875, 0.1269], ["P", 0.625, 0.125, 0.1269], ["P", 0.875, 0.375, 0.1269], ["P", 0.625, 0.625, 0.1269], ["P", 0.875, 0.875, 0.1269], ["Ga", 0.9992, 0.0054, 0.0834], ["Ga", 0.2542, 0.2413, 0.0852], ["Ga", 0.0034, 0.4988, 0.0852], ["Ga", 0.2502, 0.7456, 0.0837], ["Ga", 0.4999, 0.9987, 0.084], ["Ga", 0.7493, 0.2545, 0.0834], ["Ga", 0.5073, 0.4965, 0.0833], ["Ga", 0.744, 0.7519, 0.0856], ["P", 0.132, 0.3675, 0.0456], ["P", 0.3799, 0.1231, 0.0393], ["P", 0.1151, 0.8707, 0.0414], ["P", 0.3768, 0.6152, 0.0422], ["P", 0.6334, 0.3765, 0.0376], ["P", 0.8786, 0.1412, 0.0387], ["P", 0.6151, 0.8697, 0.0389], ["P", 0.8745, 0.6312, 0.0476], ["Ga", 0.0084, 0.2735, 0.9959], ["Ga", 0.2755, 0.9613, 0.008], ["Ga", 0.9599, 0.7724, 0.0004], ["Ga", 0.2739, 0.4638, 0.0016], ["Ga", 0.4938, 0.2637, 0.9947], ["Ga", 0.7663, 0.9873, 0.0078], ["Ga", 0.4785, 0.7457, 0.9966], ["Ga", 0.7723, 0.5088, 0.0001], ["O", 0.8477, 0.224, 0.705], ["Si", 0.9643, 0.4984, 0.6712], ["Si", 0.1183, 0.4121, 0.7986], ["O", 0.2642, 0.0908, 0.9081], ["Si", 0.2186, 0.6499, 0.511], ["Si", 0.6339, 0.6552, 0.9203], ["Si", 0.4015, 0.4522, 0.6887], ["O", 0.0952, 0.6817, 0.5363], ["O", 0.2406, 0.3657, 0.8225], ["O", 0.2029, 0.0853, 0.4513], ["O", 0.9284, 0.4302, 0.9796], ["O", 0.3404, 0.8346, 0.9788], ["Si", 0.7391, 0.986, 0.5791], ["O", 0.0044, 0.4468, 0.6269], ["O", 0.8824, 0.1485, 0.513], ["O", 0.8613, 0.0071, 0.6791], ["Si", 0.3231, 0.0131, 0.4706], ["O", 0.0728, 0.4692, 0.706], ["Si", 0.7517, 0.912, 0.8852], ["O", 0.1641, 0.5377, 0.7737], ["O", 0.4337, 0.4239, 0.8694], ["Si", 0.3421, 0.8359, 0.8142], ["Si", 0.2088, 0.5266, 0.7117], ["Si", 0.3896, 0.3267, 0.5804], ["O", 0.6819, 0.1685, 0.7981], ["O", 0.6295, 0.5455, 0.8859], ["Si", 0.7357, 0.1703, 0.522], ["Si", 0.323, 0.8001, 0.6306], ["Si", 0.6033, 0.1557, 0.9092], ["O", 0.8658, 0.8933, 0.9795], ["O", 0.0802, 0.1446, 0.5585], ["O", 0.3207, 0.3431, 0.4508], ["O", 0.8016, 0.9954, 0.759], ["O", 0.0198, 0.6962, 0.8593], ["O", 0.194, 0.6857, 0.721], ["O", 0.9037, 0.359, 0.4538], ["Si", 0.9276, 0.4393, 0.4998], ["O", 0.6856, 0.0334, 0.5338], ["O", 0.1732, 0.723, 0.4659], ["O", 0.9744, 0.6703, 0.9569], ["O", 0.0322, 0.8564, 0.7088], ["O", 0.1248, 0.0926, 0.7913], ["Si", 0.4039, 0.2241, 0.7329], ["Si", 0.5837, 0.4133, 0.8671], ["O", 0.0744, 0.171, 0.8693], ["O", 0.4482, 0.4623, 0.5884], ["O", 0.2074, 0.7802, 0.7967], ["O", 0.6709, 0.3432, 0.7365], ["O", 0.3462, 0.4985, 0.7335], ["Si", 0.7739, 0.0524, 0.8037], ["O", 0.4928, 0.685, 0.9402], ["O", 0.4373, 0.8394, 0.7766], ["Si", 0.6106, 0.7561, 0.5674], ["Si", 0.9416, 0.1343, 0.6807], ["Hf", 0.0688, 0.3, 0.5936], ["O", 0.9865, 0.6928, 0.7615], ["O", 0.4894, 0.2312, 0.5999], ["O", 0.6834, 0.2247, 0.4788], ["O", 0.0201, 0.4711, 0.8299], ["O", 0.6789, 0.2893, 0.6498], ["Si", 0.636, 0.2139, 0.6084], ["Si", 0.4709, 0.5783, 0.6181], ["O", 0.3055, 0.965, 0.5167], ["Si", 0.2873, 0.4155, 0.8675], ["O", 0.708, 0.6083, 0.9605], ["Si", 0.9389, 0.7412, 0.7152], ["O", 0.9975, 0.4913, 0.9069], ["O", 0.1519, 0.8209, 0.9103], ["O", 0.4528, 0.0831, 0.4636], ["O", 0.9937, 0.3808, 0.5383], ["Hf", 0.3284, 0.7675, 0.9119], ["O", 0.7262, 0.8383, 0.5811], ["O", 0.4503, 0.0913, 0.7223], ["O", 0.6269, 0.6667, 0.5278], ["O", 0.8185, 0.726, 0.4853], ["O", 0.3346, 0.728, 0.5262], ["O", 0.955, 0.6475, 0.677], ["O", 0.5092, 0.8562, 0.5534], ["Si", 0.1235, 0.1842, 0.752], ["O", 0.4737, 0.2734, 0.7741], ["O", 0.2319, 0.3263, 0.9024], ["O", 0.2643, 0.9233, 0.7194], ["O", 0.0662, 0.9343, 0.8453], ["O", 0.5046, 0.5306, 0.6648], ["O", 0.7895, 0.4936, 0.5088], ["O", 0.4893, 0.4826, 0.4795], ["Si", 0.9724, 0.0614, 0.5422], ["O", 0.6385, 0.2963, 0.8938], ["Si", 0.1727, 0.8336, 0.6983], ["O", 0.1638, 0.528, 0.9652], ["O", 0.5719, 0.1618, 0.9583], ["O", 0.9907, 0.1913, 0.6378], ["Si", 0.0313, 0.8335, 0.8801], ["O", 0.3317, 0.9747, 0.8357], ["O", 0.387, 0.3145, 0.5298], ["O", 0.9335, 0.8541, 0.4369], ["O", 0.8283, 0.4522, 0.6852], ["O", 0.9004, 0.1048, 0.8227], ["O", 0.2143, 0.549, 0.8739], ["O", 0.8959, 0.8812, 0.8947], ["Hf", 0.9986, 0.7739, 0.4941], ["O", 0.3692, 0.7434, 0.853], ["Si", 0.7179, 0.6152, 0.4941], ["O", 0.3856, 0.3722, 0.975], ["O", 0.6646, 0.6177, 0.4459], ["Si", 0.6189, 0.2951, 0.7816], ["O", 0.4885, 0.1246, 0.8781], ["O", 0.2582, 0.5103, 0.5046], ["O", 0.3513, 0.6642, 0.613], ["O", 0.3045, 0.8895, 0.5909], ["Si", 0.1604, 0.1982, 0.9092], ["O", 0.0023, 0.5493, 0.4737], ["O", 0.258, 0.2303, 0.7395], ["Si", 0.3632, 0.8608, 0.5468], ["O", 0.0848, 0.2007, 0.9523], ["O", 0.4257, 0.8367, 0.6634], ["O", 0.6288, 0.3962, 0.8192], ["O", 0.885, 0.011, 0.5796], ["O", 0.7049, 0.0416, 0.9076], ["O", 0.2696, 0.488, 0.6662], ["O", 0.1867, 0.8011, 0.6504], ["Si", 0.0619, 0.5569, 0.8682], ["Si", 0.042, 0.075, 0.8324], ["Si", 0.3746, 0.0299, 0.8806], ["Si", 0.7716, 0.9402, 0.7133], ["O", 0.0568, 0.1237, 0.7129], ["O", 0.3586, 0.8933, 0.4389], ["O", 0.4365, 0.3104, 0.6926], ["O", 0.7078, 0.2527, 0.5642], ["O", 0.2507, 0.3124, 0.5967], ["O", 0.63, 0.9393, 0.7035], ["O", 0.4203, 0.9169, 0.9085], ["O", 0.7283, 0.944, 0.836], ["O", 0.0581, 0.3099, 0.77], ["O", 0.0109, 0.9385, 0.5153], ["O", 0.5852, 0.6626, 0.6047], ["O", 0.6677, 0.0675, 0.6138], ["Hf", 0.4557, 0.9152, 0.7192], ["Si", 0.7506, 0.3282, 0.6934], ["Si", 0.0205, 0.5319, 0.9544], ["O", 0.8041, 0.7939, 0.7164], ["Si", 0.1318, 0.6842, 0.7703], ["Si", 0.3658, 0.41, 0.4924], ["O", 0.6788, 0.7863, 0.9001]]}, "structure_after_r2scan": {"lattice_angstrom": [[10.9, 0.0, 0.0], [0.0, 10.9, 0.0], [0.0, 0.0, 32.213]], "sites_fractional": [["Ga", 0.0253, 0.9948, 0.4185], ["Ga", 0.2443, 0.2253, 0.4195], ["Ga", 0.9876, 0.4847, 0.423], ["Ga", 0.2585, 0.764, 0.4189], ["Ga", 0.4853, 0.0032, 0.418], ["Ga", 0.7669, 0.2644, 0.4337], ["Ga", 0.527, 0.5145, 0.4273], ["Ga", 0.7874, 0.7671, 0.4253], ["P", 0.1225, 0.3692, 0.3817], ["P", 0.3782, 0.1299, 0.373], ["P", 0.1352, 0.8735, 0.3734], ["P", 0.3823, 0.6222, 0.3845], ["P", 0.6346, 0.3733, 0.3849], ["P", 0.8817, 0.13, 0.3873], ["P", 0.6353, 0.8797, 0.387], ["P", 0.8794, 0.6241, 0.3803], ["Ga", 0.9971, 0.2503, 0.3389], ["Ga", 0.2544, 0.0031, 0.3342], ["Ga", 0.0002, 0.7479, 0.3369], ["Ga", 0.2513, 0.4995, 0.3403], ["Ga", 0.5098, 0.2595, 0.3378], ["Ga", 0.7551, 0.0053, 0.3412], ["Ga", 0.5033, 0.7516, 0.3408], ["Ga", 0.7497, 0.4992, 0.3393], ["P", 0.125, 0.125, 0.2961], ["P", 0.375, 0.375, 0.2961], ["P", 0.125, 0.625, 0.2961], ["P", 0.375, 0.875, 0.2961], ["P", 0.625, 0.125, 0.2961], ["P", 0.875, 0.375, 0.2961], ["P", 0.625, 0.625, 0.2961], ["P", 0.875, 0.875, 0.2961], ["Ga", 0.0, 0.0, 0.2538], ["Ga", 0.25, 0.25, 0.2538], ["Ga", 0.0, 0.5, 0.2538], ["Ga", 0.25, 0.75, 0.2538], ["Ga", 0.5, 0.0, 0.2538], ["Ga", 0.75, 0.25, 0.2538], ["Ga", 0.5, 0.5, 0.2538], ["Ga", 0.75, 0.75, 0.2538], ["P", 0.125, 0.375, 0.2115], ["P", 0.375, 0.125, 0.2115], ["P", 0.125, 0.875, 0.2115], ["P", 0.375, 0.625, 0.2115], ["P", 0.625, 0.375, 0.2115], ["P", 0.875, 0.125, 0.2115], ["P", 0.625, 0.875, 0.2115], ["P", 0.875, 0.625, 0.2115], ["Ga", 0.0, 0.25, 0.1692], ["Ga", 0.25, 0.0, 0.1692], ["Ga", 0.0, 0.75, 0.1692], ["Ga", 0.25, 0.5, 0.1692], ["Ga", 0.5, 0.25, 0.1692], ["Ga", 0.75, 0.0, 0.1692], ["Ga", 0.5, 0.75, 0.1692], ["Ga", 0.75, 0.5, 0.1692], ["P", 0.125, 0.125, 0.1269], ["P", 0.375, 0.375, 0.1269], ["P", 0.125, 0.625, 0.1269], ["P", 0.375, 0.875, 0.1269], ["P", 0.625, 0.125, 0.1269], ["P", 0.875, 0.375, 0.1269], ["P", 0.625, 0.625, 0.1269], ["P", 0.875, 0.875, 0.1269], ["Ga", 0.9971, 0.0062, 0.0835], ["Ga", 0.2524, 0.2428, 0.0851], ["Ga", 0.0004, 0.5006, 0.0852], ["Ga", 0.2487, 0.7476, 0.0838], ["Ga", 0.4981, 0.9996, 0.0834], ["Ga", 0.7462, 0.2564, 0.0836], ["Ga", 0.5046, 0.4976, 0.083], ["Ga", 0.7407, 0.7545, 0.0854], ["P", 0.1262, 0.3674, 0.0461], ["P", 0.3753, 0.123, 0.0393], ["P", 0.1124, 0.8706, 0.0421], ["P", 0.3709, 0.6149, 0.0423], ["P", 0.6282, 0.3763, 0.0375], ["P", 0.8737, 0.1408, 0.04], ["P", 0.6089, 0.8674, 0.0378], ["P", 0.8692, 0.6312, 0.0478], ["Ga", 0.9989, 0.2727, 0.9972], ["Ga", 0.2698, 0.9624, 0.0069], ["Ga", 0.9578, 0.7728, 0.0015], ["Ga", 0.2655, 0.4649, 0.0019], ["Ga", 0.4855, 0.2637, 0.9948], ["Ga", 0.7621, 0.9863, 0.0086], ["Ga", 0.468, 0.743, 0.9948], ["Ga", 0.7634, 0.5115, 0.9998], ["O", 0.8258, 0.2257, 0.7048], ["Si", 0.9373, 0.4982, 0.6713], ["Si", 0.0922, 0.413, 0.7993], ["O", 0.2441, 0.0868, 0.9089], ["Si", 0.2125, 0.6568, 0.5113], ["Si", 0.6154, 0.6483, 0.9192], ["Si", 0.3739, 0.4612, 0.6886], ["O", 0.0916, 0.692, 0.5373], ["O", 0.2158, 0.3652, 0.8224], ["O", 0.1799, 0.0741, 0.4479], ["O", 0.9211, 0.4303, 0.9822], ["O", 0.3289, 0.8314, 0.9791], ["Si", 0.7247, 0.9859, 0.5786], ["O", 0.9801, 0.4471, 0.6274], ["O", 0.8682, 0.1507, 0.5134], ["O", 0.8349, 0.0098, 0.6786], ["Si", 0.3061, 0.0125, 0.4701], ["O", 0.0461, 0.4695, 0.7063], ["Si", 0.7307, 0.9061, 0.8842], ["O", 0.1324, 0.5423, 0.7763], ["O", 0.4123, 0.4198, 0.8693], ["Si", 0.3143, 0.837, 0.813], ["Si", 0.1802, 0.5313, 0.7101], ["Si", 0.3714, 0.3257, 0.5825], ["O", 0.6564, 0.1606, 0.7969], ["O", 0.6111, 0.5374, 0.8854], ["Si", 0.7206, 0.1698, 0.5214], ["Si", 0.3012, 0.7977, 0.6292], ["Si", 0.5834, 0.1503, 0.9087], ["O", 0.8711, 0.8999, 0.9819], ["O", 0.0652, 0.1485, 0.5593], ["O", 0.2779, 0.3361, 0.4574], ["O", 0.7893, 0.993, 0.7592], ["O", 0.9984, 0.6932, 0.8597], ["O", 0.1635, 0.6864, 0.7211], ["O", 0.8922, 0.367, 0.4555], ["Si", 0.9135, 0.447, 0.5015], ["O", 0.6732, 0.0315, 0.5328], ["O", 0.1658, 0.7244, 0.4657], ["O", 0.9601, 0.6684, 0.9585], ["O", 0.0049, 0.8566, 0.7054], ["O", 0.1007, 0.0951, 0.7922], ["Si", 0.3749, 0.2261, 0.7299], ["Si", 0.562, 0.4067, 0.866], ["O", 0.0522, 0.169, 0.8707], ["O", 0.4352, 0.4576, 0.5923], ["O", 0.1783, 0.784, 0.7962], ["O", 0.6454, 0.3384, 0.7356], ["O", 0.3137, 0.5013, 0.7336], ["Si", 0.7534, 0.0489, 0.8034], ["O", 0.4743, 0.6779, 0.9389], ["O", 0.4082, 0.8427, 0.775], ["Si", 0.5948, 0.7593, 0.568], ["Si", 0.919, 0.1346, 0.6808], ["Hf", 0.0507, 0.3023, 0.5946], ["O", 0.9574, 0.6999, 0.7609], ["O", 0.4685, 0.225, 0.6005], ["O", 0.6721, 0.2225, 0.4774], ["O", 0.9949, 0.465, 0.8325], ["O", 0.6569, 0.2877, 0.649], ["Si", 0.6155, 0.2112, 0.6076], ["Si", 0.4555, 0.5806, 0.6184], ["O", 0.2915, 0.9715, 0.517], ["Si", 0.2657, 0.4126, 0.8671], ["O", 0.6901, 0.6057, 0.9602], ["Si", 0.9106, 0.7437, 0.7139], ["O", 0.9816, 0.4898, 0.909], ["O", 0.131, 0.8167, 0.9106], ["O", 0.4276, 0.0948, 0.4628], ["O", 0.9775, 0.3854, 0.5399], ["Hf", 0.3069, 0.7593, 0.9106], ["O", 0.7131, 0.8382, 0.5814], ["O", 0.4128, 0.0942, 0.7151], ["O", 0.6102, 0.6792, 0.526], ["O", 0.8069, 0.7354, 0.485], ["O", 0.3299, 0.7368, 0.5243], ["O", 0.9275, 0.6467, 0.6768], ["O", 0.493, 0.8639, 0.5581], ["Si", 0.0975, 0.1858, 0.7526], ["O", 0.4488, 0.2638, 0.7719], ["O", 0.2132, 0.3233, 0.9027], ["O", 0.236, 0.9217, 0.7176], ["O", 0.0427, 0.9343, 0.8464], ["O", 0.4793, 0.5424, 0.6669], ["O", 0.7774, 0.5053, 0.511], ["O", 0.4724, 0.4679, 0.477], ["Si", 0.9584, 0.0642, 0.5427], ["O", 0.6177, 0.2903, 0.8927], ["Si", 0.1458, 0.8313, 0.6963], ["O", 0.1545, 0.5322, 0.9661], ["O", 0.5574, 0.1592, 0.9582], ["O", 0.9714, 0.192, 0.6384], ["Si", 0.0102, 0.831, 0.8805], ["O", 0.3066, 0.974, 0.8357], ["O", 0.3707, 0.3163, 0.5321], ["O", 0.9384, 0.8596, 0.4378], ["O", 0.8015, 0.4522, 0.6852], ["O", 0.8759, 0.1047, 0.8244], ["O", 0.1938, 0.5468, 0.8745], ["O", 0.8738, 0.8755, 0.8955], ["Hf", 0.9901, 0.7768, 0.4948], ["O", 0.342, 0.7431, 0.8515], ["Si", 0.7055, 0.6245, 0.494], ["O", 0.3791, 0.375, 0.9758], ["O", 0.6538, 0.6176, 0.4464], ["Si", 0.5933, 0.2872, 0.7801], ["O", 0.467, 0.1188, 0.8786], ["O", 0.2512, 0.5169, 0.5072], ["O", 0.3369, 0.6657, 0.6099], ["O", 0.2792, 0.8897, 0.5904], ["Si", 0.1416, 0.1952, 0.9096], ["O", 0.9905, 0.5566, 0.4759], ["O", 0.2304, 0.2348, 0.7393], ["Si", 0.3485, 0.8674, 0.5475], ["O", 0.0711, 0.1977, 0.9537], ["O", 0.4034, 0.8352, 0.6624], ["O", 0.6027, 0.388, 0.8179], ["O", 0.8701, 0.0133, 0.5797], ["O", 0.6831, 0.0345, 0.9071], ["O", 0.2441, 0.4998, 0.665], ["O", 0.1658, 0.7902, 0.6494], ["Si", 0.0409, 0.5543, 0.8692], ["Si", 0.0183, 0.0751, 0.8333], ["Si", 0.3521, 0.0251, 0.8806], ["Si", 0.7478, 0.9436, 0.7136], ["O", 0.0308, 0.1221, 0.7142], ["O", 0.3521, 0.8943, 0.4399], ["O", 0.4082, 0.3193, 0.6916], ["O", 0.6871, 0.2508, 0.5635], ["O", 0.2323, 0.3153, 0.599], ["O", 0.6043, 0.9503, 0.7078], ["O", 0.3967, 0.9101, 0.9078], ["O", 0.7082, 0.9387, 0.8351], ["O", 0.0314, 0.3112, 0.7705], ["O", 0.0005, 0.9427, 0.5159], ["O", 0.572, 0.6602, 0.6039], ["O", 0.6505, 0.0658, 0.613], ["Hf", 0.4271, 0.9188, 0.7175], ["Si", 0.7262, 0.3265, 0.6928], ["Si", 0.0104, 0.5315, 0.9558], ["O", 0.7756, 0.7962, 0.7145], ["Si", 0.1018, 0.6869, 0.7705], ["Si", 0.347, 0.4073, 0.4938], ["O", 0.6584, 0.78, 0.8991]]}, "definitions": "The barrier for holes is the channel's valence edge less the insulator's, and that for electrons is the insulator's conduction edge less the channel's. By our own rule, the glass's valence edge passes over one filled level for every 20 anions, which in oxides usually puts it 0.2 to 0.7 eV under the highest, and with nitrogen can put it further. Its conduction edge passes over up to as many empty levels that are spread over fewer than ten atoms.", "run_times": ["r²SCAN and HSE06 on the channel's crystal in our DFT code (8 atoms): 15 s on 16 vCPUs (AMD EPYC).", "melt, quench and vibrations of the glass with PET-MAD, 6 runs (114 atoms): 2,569 to 2,647 s each on 4 vCPUs (AMD EPYC).", "r²SCAN relaxation of the glass in our DFT code, 6 runs (114 atoms): 123 to 323 s each on 16 vCPUs (AMD EPYC, Intel Xeon).", "levels of the glass in our DFT code, once with HSE06 and twice with dielectric-dependent PBE0, 6 runs (114 atoms): 223 to 369 s each on 16 vCPUs (AMD EPYC, Intel Xeon).", "melt and quench of the insulator on the channel with PET-MAD, 10 runs (232 atoms): 702 to 1,213 s each on 16 vCPUs (Intel Xeon).", "r²SCAN relaxation of the stack in our DFT code, 10 runs (232 atoms): 145 to 321 s each on 16 vCPUs (AMD EPYC, Intel Xeon)."]}